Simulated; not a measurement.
{"formula": "Na8GeAs4", "space_group": "Fd-3m", "property": "point defect", "of": {"defect": "V on Ge's site"}, "method": {"name": "HSE06 supercell at one k-point, with the atoms held where r²SCAN left them after a search in PBEsol, and corrected for its size", "program": "VASP 6.6.1, with our DFT code for the band gap and the permittivities, and pydefect 0.10.1 for the correction", "known_error": "Twelve levels of V to Ni in five semiconductors, none an oxide or halide, lay 0.2 eV too near the valence band on average and up to 0.75."}, "notes": ["Charges from +1 to −1 were calculated, in a supercell of 52 atoms whose images lie 9.7 Å apart. There, at one mean-value k-point, away from Γ, VASP relaxed twelve defect structures with PBEsol, and then, with r²SCAN, the best at each charge that the defect held. A relaxation stops, often at its first step in the second functional, once it is predicted to gain under 4 meV more in the first or 8 meV in the second, and that gain is counted. One that runs out of steps may have up to 50 meV left. The size correction (after Kumagai and Oba) uses a static permittivity of 10.3, from our DFT code's perturbation theory with r²SCAN. That functional gives this crystal a direct gap of only 0.44 eV, so the permittivity is a rough one, from a coarse k-mesh that avoids the points of high symmetry.", "Where V has a partly filled d or f shell, its levels are less sure, since its structures and spins come from semilocal functionals, and a hybrid too can misplace such a shell.", "Only the nearest neighbours are listed, so longer bonds may be left out.", "A shallow level's depth isn't the hybrid's own, since the model takes its mass and permittivity from the study in r²SCAN."], "caution": "The crystal's structure or ground state is in some doubt; see the notes after the results.", "structure": {"origin_choice": 2, "cell": {"a": 13.732}, "sites": [["Na", "16c", 0, 0, 0], ["Na", "48f", 0.3986, 0.125, 0.125], ["Ge", "8a", 0.125, 0.125, 0.125], ["As", "32e", 0.2304, 0.2304, 0.2304]], "relaxed_in": "r²SCAN", "starting_structure": "a guess, made by putting other elements into another crystal's structure, and relaxing or resizing it with learned potentials"}, "values": {"host_band_gap_eV": 0.71, "stable_charges": [1, 0], "transition_levels": [{"charges": "+1/0", "above_valence_band_eV": 0.68, "below_conduction_band_eV": 0.02, "kind": "shallow donor"}]}, "ground_state": {"method": "r²SCAN", "program": "our DFT code", "energy_above_hull_meV_per_atom": 0, "magnetic_order": "none"}, "notes_on_the_results": {"notes": ["VASP then ran HSE06 on two of the defect's structures and on the perfect cell, with the atoms held. Those are the states that were stable in r²SCAN or might become so, with any other spin that lay lowest in PBEsol but that neither of the two could hold, and the hybrid hasn't tested any other charge. The valence-band top is the perfect cell's highest level, moved by r²SCAN's step from its k-point to the true top, and the gap of 0.7 eV is HSE06's by our DFT code.", "As the Fermi level rises through the gap, the defect's charge goes from +1 to 0. (+1/0) is shallow: no deeper state of its electron was found, and a hydrogen-like model with a calculated band mass of 0.16 free-electron masses binds it by roughly 0.021 eV. No negative state was found to be stable in the gap.", "Counting from the valence-band top, the study from r²SCAN's energies, in the same gap, has (+1/0) shallow, about 0.021 eV from the conduction-band bottom by a hydrogen-like model.", "At a charge of +1, it has 4 As at 2.40 Å and 4 Na at 3.01 Å, where Ge had 4 As at 2.51 Å and 4 Na at 2.97 Å.", "The remaining notes are on the crystal's structure and ground state.", "In r²SCAN, a gap as narrow as this crystal's is often half the real one, or less."]}, "run_times": {"this_property": ["Our DFT code, r²SCAN single point (26 atoms, 16 k-points): 12 s on 4 vCPUs (Intel Xeon).", "Our DFT code, HSE06 single point with band energies (26 atoms, 3×3×3 k-mesh, bands at 1 k-point): 44 s on 32 vCPUs (AMD EPYC).", "Our DFT code, r²SCAN single point with band energies (26 atoms, 3×3×3 k-mesh, bands at 4 k-points): 25 s on 4 vCPUs (Intel Xeon).", "Our DFT code, r²SCAN DFPT permittivity and Born charges with their ground state (26 atoms, 16 k-points): 5.1 min on 16 vCPUs (AMD EPYC).", "Our DFT code, r²SCAN DFPT Γ-point phonons with their ground state (26 atoms, 16 k-points): 27 min on 16 vCPUs (Intel Xeon).", "pydefect, finite-size charge corrections, 13 runs: 2 to 3 s each on 4 vCPUs (AMD EPYC), summing to 30 s.", "Its runs, timed or not, include those on the perfect crystal, and the semilocal search for the defect's structures."]}}